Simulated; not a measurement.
{"formula": "Ca4SbI5", "space_group": "C2/m", "property": "Bader charges", "method": {"name": "r²SCAN+rVV10, with Bader's analysis of the density", "program": "our DFT code", "known_error": "In our tests on over 100 crystals, our DFT code's and VASP's mean charges of an element differed by 0.01 e in the median, and by about 0.3 e at most, in perchlorates, where our DFT code's match a calculation with all the electrons."}, "notes": ["A Bader charge is not an oxidation state: in a salt it's usually smaller, and in an alloy it also counts how the atoms share the space.", "Our own script averages the atoms' charges, and gives any maximum of the density on a bond between two like atoms of a non-metal or metalloid to those atoms.", "The values leave out spin–orbit coupling.", "The remaining notes are on the crystal's structure and ground state.", "The gap of a halide in r²SCAN+rVV10 is typically 25 to 35% too narrow, by our tests."], "values": {"mean_charges_e": {"Ca": 1.48, "Sb": -1.97, "I": -0.79}, "mean_basin_volumes_Å3": {"Ca": 14.9, "Sb": 51.4, "I": 52.7}}, "structure": {"cell": {"a": 19.523, "b": 4.499, "c": 8.879, "beta": 104.1}, "sites": [["Ca", "4i", 0.1616, 0, 0.0948], ["Ca", "4i", 0.4963, 0, 0.7616], ["Sb", "2a", 0, 0, 0], ["I", "2c", 0, 0, 0.5], ["I", "4i", 0.3308, 0, 0.1599], ["I", "4i", 0.3296, 0, 0.6576]], "relaxed_in": "r²SCAN+rVV10", "starting_structure": "a calculated one from the Alexandria database"}, "ground_state": {"method": "r²SCAN+rVV10", "program": "our DFT code", "energy_above_hull_meV_per_atom": 6, "magnetic_order": "none"}, "run_times": {"this_property": ["Our DFT code, r²SCAN+rVV10 single point with Bader charges (10 atoms, 120 k-points): 20 s on 16 vCPUs (Intel Xeon)."]}}